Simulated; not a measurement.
{"step": "CH3CC* → CH3C* + C*", "face": "Ir(111)", "about": "Part of a network of reactions for the thermal atomic layer deposition of Ir on itself. The slab was cut from the crystal at rev-vdW-DF2's lattice (a = 3.859 Å), and is 11.1 Å thick, with its lowest 67% of atoms held. In rev-vdW-DF2's tests of this slab with Cl, CO and an adatom, a finer k-mesh than the energies' moved an energy of adsorption by up to 0.02 eV (1.0%), a wider cell (where the site was the same) by 0.05 eV (2.3%), and more held layers by 0.06 eV (2.9%), where the percentages are of those energies' mean size.", "method": "Plane-wave PAW DFT in our DFT code. rev-vdW-DF2 made the structures and vibrations, from starts that learned potentials proposed, and r²SCAN+rVV10, optB88-vdW and RPBE are single points on those structures. optB88-vdW is close kin to rev-vdW-DF2, so their agreement shows little, and RPBE has no dispersion, so it binds large fragments too weakly. A star marks what is adsorbed. Each fragment is alone in its cell on a clean face, where a film that grows is crowded and rough. Energies are electronic, with no zero-point energy unless they say so. The slab is Ir96, with its lowest 64 atoms held, in a cell of 1.03 nm² by 27.5 Å, with a dipole correction. Its k-mesh is 2×2 shifted for structures and 3×3 shifted for energies, which are extrapolated from a Gaussian smearing of 0.2 eV. Each energy had a search for lower electronic states. rev-vdW-DF2's also tested for a magnet, and the other methods have spin only where it found one. Wavenumbers are with the slab held still, so by the reduced mass the stretch of a bond to one of its atoms is too low, by up to about half where that atom is much the lighter. Reactants and products are each at their lowest found, and apart, from runs that aren't among those timed here. Atoms count as bonded within 1.22 times the sum of their covalent radii plus 0.1 Å, and hollows of different stacking aren't told apart.", "search": "The learned potential PET-MAD began 18 scans and 40 guesses with the bonds half made, and refined the lowest, which it also tried at 24 other places. Another learned potential climbed from 32 copies of the lowest tops. DFT tried 1 of the lowest paths, and a lower one may exist. Moves between sites and conformers are taken to be faster than the step. One calculator jumped between all these structures, which is the likely cause of any warning on its trajectory's energy.", "known_errors": ["Against 15 barriers of small molecules on Ru, Rh, Ir and NiAl, derived from measurements (three are those of functionals that match molecular beams, one of them RPBE), the mean absolute error was 0.41 eV (46% of the mean size) in rev-vdW-DF2, 0.50 (55%) in r²SCAN+rVV10, 0.35 (39%) in optB88-vdW and 0.16 (18%) in RPBE. On average rev-vdW-DF2 put the 7 from the gas 0.56 eV (77%) too low, the 5 splittings on the surface 0.29 eV (31%) too low and the 3 recombinations 0.28 eV (22%) too high. In rev-vdW-DF2, 29 differences between them of over 0.2 eV (0.87 on average) were 58% off, and 86% had the right sign. So rev-vdW-DF2 missed our pass mark (0.2 eV and 25%, with differences under 50% off and 85% right in sign). RPBE met it. Trends between faces are barely tested. No measured case had a halogen, a precursor or a large ligand, or was on Mo or a silicide.", "A random 162 steps were searched again on PET-MAD alone, about three times as hard and from another seed. In rev-vdW-DF2 its top was over 0.1 eV lower (about 14% of a typical barrier) in 24, and that much higher in 11. Only 10 of the lower ones were converged saddles that lead to the products, and those were at most 0.5 eV lower.", "As a test of the program alone, VASP made r²SCAN+rVV10 single points on the same structures for 1099 steps of smaller fragments without spin. Its barriers differed from our DFT code's by a mean 0.004 eV (0.6% of their mean size), and by at most 0.03."], "outcome": "The top is a saddle that was converged on DFT's forces, with a negative curvature along its mode. DFT relaxations from its two sides gave the structures before and after it. Those could stop at 0.05 eV/Å, so either may be a shelf and no true minimum.", "top_above_the_reactants_eV": {"rev-vdW-DF2": 0.71, "r²SCAN+rVV10": 0.73, "optB88-vdW": 0.77, "RPBE": 0.77, "range": "0.06 eV, 8% of their mean size (0.06 eV without RPBE)"}, "reaction_energy_eV": {"rev-vdW-DF2": -0.75, "r²SCAN+rVV10": -0.83, "optB88-vdW": -0.71, "RPBE": -0.67, "range": "0.16 eV, 22% of their mean size (0.12 eV without RPBE)", "signs": "agree"}, "rates": {"about": "By transition-state theory, at kT/h over the highest in free energy of the top and the two sides, with no tunnelling, diffusion or count of equivalent paths. Where two fragments meet, a constant is per site, and is to be multiplied by both coverages. The adsorbate's atoms vibrate harmonically on a rigid slab, with imaginary modes and those under 50 cm⁻¹ raised to that, which understates the entropy of what is loosely bound.", "°C": [200, 300, 400], "forward": {"rev-vdW-DF2_zero_point_change_to_the_top_eV": -0.06, "rev-vdW-DF2_prefactor_over_the_top_at_300_°C_per_s": "4.2e+12", "log10_rate_constant_per_s": {"rev-vdW-DF2": [5.7, 6.9, 7.8], "r²SCAN+rVV10": [5.4, 6.7, 7.6], "optB88-vdW": [5.0, 6.4, 7.3], "RPBE": [5.1, 6.4, 7.4], "range": [0.7, 0.5, 0.5], "range_without_RPBE": [0.7, 0.5, 0.5]}}, "backward": {"rev-vdW-DF2_zero_point_change_to_the_top_eV": -0.04, "rev-vdW-DF2_prefactor_over_the_top_at_300_°C_per_s": "1.3e+13", "log10_rate_constant_per_s": {"rev-vdW-DF2": [-2.1, 0.6, 2.5], "r²SCAN+rVV10": [-3.2, -0.3, 1.8], "optB88-vdW": [-2.3, 0.4, 2.3], "RPBE": [-1.9, 0.8, 2.7], "range": [1.3, 1.1, 0.9], "range_without_RPBE": [1.1, 0.9, 0.7]}}}, "in_rev-vdW-DF2": {"apart": {"CH3CC*": "C to 3 Ir; C to 2 Ir", "C*": "C to 3 Ir", "CH3C*": "C to 3 Ir"}, "along_the_path": {"before": {"eV_against_the_top_on_the_structures_mesh": -0.66, "parting_C1–C2_Å": 1.36, "bonded": "C to 3 Ir; C to 2 Ir"}, "top": {"eV_against_the_top_on_the_structures_mesh": 0.0, "parting_C1–C2_Å": 1.92, "bonded": "C to 3 Ir (×2)"}, "after": {"eV_against_the_top_on_the_structures_mesh": -0.07, "parting_C1–C2_Å": 2.23, "bonded": "C to 3 Ir (×2)"}}, "at_the_top": {"bonds_to_the_slab_Å": {"C1–Ir(s)": [1.91, 1.97, 1.99], "C2–Ir(s)": [1.98, 2.14, 2.19]}, "own_bonds_Å": {"C1–C2": 1.92, "C2–C3": 1.5, "C3–H4": 1.1, "C3–H5": 1.1, "C3–H6": 1.1}, "bader_charge_e": -0.54, "bader_charges_e": {"C1": -0.43, "C2": -0.3, "C3": 0.06, "H4": 0.04, "H5": 0.04, "H6": 0.04}, "work_function_eV": {"clean": 5.75, "with_it": 5.21}, "d_band_centre_of_the_bonded_atoms_when_clean_eV": -2.13, "largest_move_of_a_slab_atom_Å": 0.19, "wavenumbers_cm-1": "87 122 138 197 302 361 477 500 600 972 984 1102 1340 1402 1406 2936 3000 3013", "structure_Å": "C1 0.00 0.00 1.15; C2 1.61 1.00 1.46; C3 1.78 1.10 2.94; H4 1.87 2.17 3.21; H5 0.94 0.66 3.49; H6 2.72 0.60 3.24; Ir(s) -1.37 -0.76 0.06; Ir(s) 1.53 -0.76 0.16; Ir(s) 0.07 1.73 0.17; Ir(s) 2.87 1.67 0.07"}}, "doubts": ["Some of these results are doubtful; see the notes after them."], "notes_on_the_results": {"doubts": ["On a rigid slab the saddle has no imaginary mode, so its lowest one is left out of the rates."]}, "run_times": ["a search for a fragment's poses with the learned potential PET-MAD (102 atoms): 506 s on 16 vCPUs (AMD EPYC).", "a search for a step's saddles with the learned potential PET-MAD (102 atoms): 1,076 s on 16 vCPUs (AMD EPYC).", "rev-vdW-DF2 search for a saddle and its ends in our DFT code, with the learned potential PET-MAD choosing the steps, 2 runs (102 atoms): 626 to 2,651 s each on 16 vCPUs (AMD EPYC).", "rev-vdW-DF2 relaxation of a slab in our DFT code (96 atoms): 58 s on 16 vCPUs (AMD EPYC).", "rev-vdW-DF2 single point on a slab in our DFT code, with a search for lower electronic states, 3 runs (96 to 102 atoms): 30 to 635 s each on 16 vCPUs (AMD EPYC).", "r²SCAN+rVV10 single point on a slab in our DFT code, with a search for lower electronic states, 2 runs (96 to 102 atoms): 206 to 273 s each on 16 vCPUs (AMD EPYC).", "optB88-vdW single point on a slab in our DFT code, with a search for lower electronic states, 2 runs (96 to 102 atoms): 52 to 101 s each on 16 vCPUs (AMD EPYC).", "RPBE single point on a slab in our DFT code, with a search for lower electronic states, 2 runs (96 to 102 atoms): 39 to 72 s each on 16 vCPUs (AMD EPYC).", "searches for saddles and their ends with a learned potential, and not DFT (102 atoms): 12 s on one shared H100.", "rev-vdW-DF2 force constants of an adsorbate by finite differences in our DFT code (102 atoms): 1,085 s on 16 vCPUs (AMD EPYC)."]}